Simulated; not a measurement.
{"formula": "BaCdP2O7", "space_group": "P-1", "property": "spin–orbit splittings at the band edges", "method": {"name": "r²SCAN with spin–orbit coupling", "program": "dft", "known_error": "In our tests on 11 semiconductors with no atom heavier than tellurium, r²SCAN's split-off energies were typically 5% under the measured ones (in Carrier and Wei, arXiv:cond-mat/0403409), while its gaps are usually too narrow, and its spin splittings have had only one test against measurement (Sakano et al., arXiv:1205.3005)."}, "notes": ["The bands, and so the gap, were made self-consistent with spin–orbit coupling, with no atom moved.", "The crystal has an inversion, which with time reversal keeps every level twofold, so no band's spins are split.", "Coordinates of k are in the reciprocal axes of the conventional cell.", "The remaining notes are on the crystal's structure and ground state.", "The gap in r²SCAN is typically 20 to 30% too narrow, by our tests."], "values": {"r²SCAN_gap_without_the_coupling_eV": 4.53, "r²SCAN_gap_with_the_coupling_eV": 4.53, "valence_top_at": "near k = (0.08, −0.42, 0.08)", "conduction_bottom_at": "Γ", "valence_spin_splitting_meV": 0, "valence_spin_splitting_coefficient_α_eV_Å": 0, "conduction_spin_splitting_meV": 0, "conduction_spin_splitting_coefficient_α_eV_Å": 0}, "structure": {"cell": {"a": 5.667, "b": 7.049, "c": 7.655, "alpha": 78.61, "beta": 89.62, "gamma": 86.54}, "sites": [["Ba", "2i", 0.2352, 0.2356, 0.4365], ["Cd", "2i", 0.2116, 0.3471, 0.9008], ["P", "2i", 0.2797, 0.8337, 0.9052], ["P", "2i", 0.2811, 0.7315, 0.2991], ["O", "2i", 0.0657, 0.6082, 0.3141], ["O", "2i", 0.0893, 0.689, 0.892], ["O", "2i", 0.2308, 0.0313, 0.7904], ["O", "2i", 0.2674, 0.8735, 0.1068], ["O", "2i", 0.2739, 0.8584, 0.4371], ["O", "2i", 0.4755, 0.26, 0.1183], ["O", "2i", 0.4913, 0.3972, 0.6906]], "relaxed_in": "r²SCAN", "starting_structure": "a measured one from the Crystallography Open Database"}, "ground_state": {"method": "r²SCAN", "program": "dft", "energy_above_hull_meV_per_atom": 0, "magnetic_order": "none"}, "notes_on_the_results": {"notes": ["Without the coupling, neither edge is a threefold level that lies clear of the other bands, so no split-off energy is given."]}, "run_times": {"this_property": ["r²SCAN+SOC single point with band energies (22 atoms, 36 k-points, with a search for the band edges over many further k-points): 26 s on 16 vCPUs (AMD EPYC)."]}}